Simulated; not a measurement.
{"formula": "RbAg2CuSe2", "space_group": "Pnnm", "property": "refractive index and optical absorption", "method": {"name": "r²SCAN+rVV10 by independent particles, moved to HSE06's gap, without excitons, local fields, phonons or spin–orbit coupling", "program": "dft", "known_error": "In our tests on 54 crystals with direct gaps over 1.2 eV, it missed the refractive index measured below the gap by 3% on average, while Abbe numbers were about a quarter too high, and absorption near the edge was often only half the measured."}, "notes": ["The onsets share the error of HSE06's gap. In our tests on 80 compounds of Cu or Ag, HSE06 missed the measured gap by 0.35 eV on average, and was usually too narrow.", "The remaining notes are on the crystal's structure and ground state.", "r²SCAN+rVV10 puts Cu's and Ag's filled d levels too high, so such a compound's gap is typically 0.6 to 1.1 eV too narrow, and can close."], "caution": "Some of these results are doubtful; see the notes after them.", "structure": {"cell": {"a": 7.193, "b": 9.275, "c": 4.572}, "sites": [["Rb", "2a", 0, 0, 0], ["Ag", "4g", 0.4639, 0.1588, 0], ["Cu", "2c", 0, 0.5, 0], ["Se", "4g", 0.2186, 0.6758, 0]], "relaxed_in": "r²SCAN+rVV10", "starting_structure": "a calculated one from the Alexandria database"}, "values": {"refractive_index_at_long_wavelengths": 2.64, "electronic_permittivity": 6.95, "refractive_index_at_589_nm": 3.39, "refractive_index_at_589_nm_by_polarisation": {"along a": 3.35, "along b": 3.02, "along c": 3.78}, "birefringence_at_long_wavelengths": 0.217, "birefringence_at_589_nm": 0.759, "abbe_number": null, "onset_of_direct_absorption_at_1_per_μm_eV": 1.98, "onset_above_band_gap_eV": 0.6, "onset_of_direct_absorption_at_10_per_μm_eV": 2.14, "direct_absorption_at_589_nm_per_μm": 8.5, "efficiency_of_an_ideal_solar_cell_0.5_μm_thick_by_direct_absorption_percent": 15.0}, "ground_state": {"method": "r²SCAN+rVV10", "program": "dft", "energy_above_hull_meV_per_atom": 73, "magnetic_order": "none"}, "notes_on_the_results": {"notes": ["Every transition is moved up by 0.54 eV, which makes the least direct gap 1.55 eV, as in HSE06. The band gap in HSE06 is 1.38 eV, and without phonons nothing is absorbed between the two.", "The transition across r²SCAN+rVV10's least direct gap, at Γ, is forbidden or nearly so: its Kane energy 2|p|²/m is under 0.01 eV. The first transition at that point whose mean Kane energy is 1 eV or more lies 0.60 eV higher.", "Direct absorption that is under 1 per μm, but can still matter in a thick piece, begins at the least direct gap of 1.55 eV.", "Some polarisation reaches 1 per μm at 1.97 eV, and at 2.06 eV all of them do, a spread of 0.09 eV. By axis, it is first reached at 2.06 eV along a, 1.97 eV along b and 1.97 eV along c.", "Up to 9 eV, the mean ε₂, smoothed by 0.1 eV, has peaks of 7.9 at 3.0 eV and 5.9 at 5.2 eV.", "Light of 589 nm lies above the direct gap, so the index there is the real part of a complex one, which we haven't tested and which can change fast with the wavelength. The mean index rises by 0.1691 from 656 to 486 nm, for an Abbe number of 14.1, which doesn't count, since the crystal absorbs at or near those wavelengths.", "Sunlight (AM1.5G) offers 33.8 mA/cm² above the band gap of 1.38 eV, of which a film 500 nm thick on a mirror, with no reflection at its front, absorbs 15.3 by direct transitions. With only the radiative loss of a perfect absorber with that gap, a film's efficiency would be 15.0%."]}, "run_times": {"this_property": ["HSE06 single point with band energies (12 atoms, 72 k-points, bands at 6 k-points): 73 s on 16 vCPUs (Intel Xeon).", "r²SCAN+rVV10 single point with independent-particle optics (12 atoms, 108 k-points, 154 bands, k·p interpolation between the k-points): 2.5 min on 4 vCPUs (Intel Xeon).", "r²SCAN+rVV10 single point with independent-particle optics (12 atoms, 108 k-points, 1 k-point for the optics, 19 empty bands): 66 s on 4 vCPUs (Intel Xeon).", "Together these used 34 vCPU-minutes."]}}